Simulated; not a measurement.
{"step": "CH2C(CH2)NH* → CH2C(CH2)N* + H*", "face": "NiAl(100)", "about": "Part of a network of reactions for the thermal atomic layer deposition of NiAl on itself. The slab was cut from the crystal at rev-vdW-DF2's lattice (a = 2.881 Å), and is 8.6 Å thick, with its lowest 57% of atoms held and Al outermost. In rev-vdW-DF2 its surface energy is 26% above that of the lowest face that was tried, (110), at chemical potentials midway between those of the film's equilibria with its two neighbouring solids. In rev-vdW-DF2's tests of this slab with Cl, CO and an adatom, a finer k-mesh than the energies' moved an energy of adsorption by up to 0.02 eV (1.4%), a wider cell (where the site was the same) by 0.007 eV (0.4%), and more held layers by 0.03 eV (1.9%), where the percentages are of those energies' mean size.", "method": "Plane-wave PAW DFT in our DFT code. rev-vdW-DF2 made the structures and vibrations, from starts that learned potentials proposed, and r²SCAN+rVV10, optB88-vdW and RPBE are single points on those structures. optB88-vdW is close kin to rev-vdW-DF2, so their agreement shows little, and RPBE has no dispersion, so it binds large fragments too weakly. A star marks what is adsorbed. Each fragment is alone in its cell on a clean face, where a film that grows is crowded and rough. Energies are electronic, with no zero-point energy unless they say so. The slab is Al48Ni36, with its lowest 48 atoms held, in a cell of 1.00 nm² by 25 Å, with a dipole correction. Its k-mesh is 2×2 shifted for structures and 3×3 shifted for energies, which are extrapolated from a Gaussian smearing of 0.2 eV. Each energy had a search for lower electronic states. rev-vdW-DF2's also tested for a magnet, and the other methods have spin only where it found one. Wavenumbers are with the slab held still, so by the reduced mass the stretch of a bond to one of its atoms is too low, by up to about half where that atom is much the lighter. Reactants and products are each at their lowest found, and apart, from runs that aren't among those timed here. Atoms count as bonded within 1.22 times the sum of their covalent radii plus 0.1 Å, and hollows of different stacking aren't told apart.", "search": "The learned potential PET-MAD began 18 scans and 40 guesses with the bonds half made, and refined the lowest, which it also tried at 24 other places. Another learned potential climbed from 32 copies of the lowest tops. DFT tried 1 of the lowest paths, and a lower one may exist. Moves between sites and conformers are taken to be faster than the step. One calculator jumped between all these structures, which is the likely cause of any warning on its trajectory's energy.", "known_errors": ["Against 15 barriers of small molecules on Ru, Rh, Ir and NiAl, derived from measurements (three are those of functionals that match molecular beams, one of them RPBE), the mean absolute error was 0.41 eV (46% of the mean size) in rev-vdW-DF2, 0.50 (55%) in r²SCAN+rVV10, 0.35 (39%) in optB88-vdW and 0.16 (18%) in RPBE. On average rev-vdW-DF2 put the 7 from the gas 0.56 eV (77%) too low, the 5 splittings on the surface 0.29 eV (31%) too low and the 3 recombinations 0.28 eV (22%) too high. In rev-vdW-DF2, 29 differences between them of over 0.2 eV (0.87 on average) were 58% off, and 86% had the right sign. So rev-vdW-DF2 missed our pass mark (0.2 eV and 25%, with differences under 50% off and 85% right in sign). RPBE met it. Trends between faces are barely tested. No measured case had a halogen, a precursor or a large ligand, or was on Mo or a silicide.", "A random 162 steps were searched again on PET-MAD alone, about three times as hard and from another seed. In rev-vdW-DF2 its top was over 0.1 eV lower (about 14% of a typical barrier) in 24, and that much higher in 11. Only 10 of the lower ones were converged saddles that lead to the products, and those were at most 0.5 eV lower.", "As a test of the program alone, VASP made r²SCAN+rVV10 single points on the same structures for 1099 steps of smaller fragments without spin. Its barriers differed from our DFT code's by a mean 0.004 eV (0.6% of their mean size), and by at most 0.03."], "outcome": "The top is a saddle that was converged on DFT's forces, with a negative curvature along its mode. DFT relaxations from its two sides gave the structures before and after it. Those could stop at 0.05 eV/Å, so either may be a shelf and no true minimum.", "top_above_the_reactants_eV": {"rev-vdW-DF2": 1.24, "r²SCAN+rVV10": 1.39, "optB88-vdW": 1.24, "RPBE": 1.29, "range": "0.15 eV, 12% of their mean size (0.15 eV without RPBE)"}, "reaction_energy_eV": {"rev-vdW-DF2": -0.67, "r²SCAN+rVV10": -0.65, "optB88-vdW": -0.79, "RPBE": -0.63, "range": "0.16 eV, 23% of their mean size (0.14 eV without RPBE)", "signs": "agree"}, "rates": {"about": "By transition-state theory, at kT/h over the highest in free energy of the top and the two sides, with no tunnelling, diffusion or count of equivalent paths. Where two fragments meet, a constant is per site, and is to be multiplied by both coverages. The adsorbate's atoms vibrate harmonically on a rigid slab, with imaginary modes and those under 50 cm⁻¹ raised to that, which understates the entropy of what is loosely bound.", "°C": [200, 300, 400], "forward": {"rev-vdW-DF2_zero_point_change_to_the_top_eV": -0.21, "rev-vdW-DF2_prefactor_over_the_top_at_300_°C_per_s": "7.7e+12", "log10_rate_constant_per_s": {"rev-vdW-DF2": [1.8, 3.8, 5.2], "r²SCAN+rVV10": [0.2, 2.5, 4.1], "optB88-vdW": [1.8, 3.8, 5.2], "RPBE": [1.3, 3.3, 4.8], "range": [1.6, 1.3, 1.1], "range_without_RPBE": [1.6, 1.3, 1.1]}}, "backward": {"rev-vdW-DF2_zero_point_change_to_the_top_eV": -0.09, "rev-vdW-DF2_prefactor_over_the_top_at_300_°C_per_s": "1.0e+13", "log10_rate_constant_per_s": {"rev-vdW-DF2": [-6.5, -3.1, -0.6], "r²SCAN+rVV10": [-7.9, -4.2, -1.6], "optB88-vdW": [-7.7, -4.0, -1.4], "RPBE": [-6.6, -3.1, -0.7], "range": [1.4, 1.1, 1.0], "range_without_RPBE": [1.4, 1.1, 1.0]}}}, "in_rev-vdW-DF2": {"apart": {"CH2C(CH2)NH*": "C to 1 Al (×2); N to 2 Al", "CH2C(CH2)N*": "C to 1 Al (×2); N to 2 Al", "H*": "H to 1 Al"}, "along_the_path": {"before": {"eV_against_the_top_on_the_structures_mesh": -1.25, "parting_N8–H9_Å": 1.03, "bonded": "C to 1 Al (×2); N to 2 Al"}, "top": {"eV_against_the_top_on_the_structures_mesh": 0.0, "parting_N8–H9_Å": 1.45, "bonded": "C to 1 Al (×2); N to 2 Al"}, "after": {"eV_against_the_top_on_the_structures_mesh": -1.77, "parting_N8–H9_Å": 3.6, "bonded": "C to 1 Al (×2); N to 2 Al; H to 1 Al"}}, "at_the_top": {"bonds_to_the_slab_Å": {"C1–Al(s)": [2.13], "C5–Al(s)": [2.13], "N8–Al(s)": [1.95, 1.97]}, "own_bonds_Å": {"C1–H2": 1.1, "C1–H3": 1.1, "C1–C4": 1.45, "C4–C5": 1.45, "C5–H6": 1.1, "C5–H7": 1.1, "C4–N8": 1.38}, "bader_charge_e": -2.26, "bader_charges_e": {"C1": -0.54, "H2": 0.01, "H3": 0.02, "C4": 0.4, "C5": -0.53, "H6": 0.01, "H7": 0.02, "N8": -1.61, "H9": -0.05}, "work_function_eV": {"clean": 4.22, "with_it": 4.03}, "largest_move_of_a_slab_atom_Å": 0.24, "wavenumbers_cm-1": "1600i 160 177 258 340 349 384 470 553 588 658 671 729 852 884 924 964 997 1038 1272 1289 1416 1426 2969 2976 3039 3050", "structure_Å": "C1 0.00 0.00 2.10; H2 -1.01 -0.38 2.28; H3 0.73 -0.42 2.81; C4 0.08 1.44 1.94; C5 1.37 2.08 2.08; H6 1.34 3.17 2.20; H7 2.05 1.60 2.79; N8 -0.95 2.09 1.28; H9 -1.76 3.27 1.51; Al(s) 0.45 -0.65 0.12; Al(s) 2.10 1.81 0.09; Al(s) -0.37 3.33 -0.13; Al(s) -1.91 1.07 -0.07"}}, "run_times": ["a search for a fragment's poses with the learned potential PET-MAD (93 atoms): 383 s on 16 vCPUs (Intel Xeon).", "a search for a step's saddles with the learned potential PET-MAD (93 atoms): 1,146 s on 16 vCPUs (Intel Xeon).", "rev-vdW-DF2 search for a saddle and its ends in our DFT code, with the learned potential PET-MAD choosing the steps (93 atoms): 1,332 s on 16 vCPUs (Intel Xeon).", "rev-vdW-DF2 relaxation of a slab in our DFT code (84 atoms): 53 s on 16 vCPUs (Intel Xeon).", "rev-vdW-DF2 single point on a slab in our DFT code, with a search for lower electronic states, 3 runs (84 to 93 atoms): 25 to 516 s each on 16 vCPUs (AMD EPYC, Intel Xeon).", "r²SCAN+rVV10 single point on a slab in our DFT code, with a search for lower electronic states, 2 runs (84 to 93 atoms): 157 to 214 s each on 16 vCPUs (Intel Xeon).", "optB88-vdW single point on a slab in our DFT code, with a search for lower electronic states, 2 runs (84 to 93 atoms): 37 to 65 s each on 16 vCPUs (AMD EPYC, Intel Xeon).", "RPBE single point on a slab in our DFT code, with a search for lower electronic states, 2 runs (84 to 93 atoms): 29 to 58 s each on 16 vCPUs (AMD EPYC, Intel Xeon).", "searches for saddles and their ends with a learned potential, and not DFT (93 atoms): 13 s on one shared H100.", "rev-vdW-DF2 force constants of an adsorbate by finite differences in our DFT code, 2 runs (93 atoms): 248 to 317 s each on 16 vCPUs (AMD EPYC)."]}